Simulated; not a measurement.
{"formula": "YPtGeSi", "space_group": "Cmcm", "property": "electric field gradients and quadrupole couplings", "method": {"name": "r²SCAN", "program": "dft", "known_error": "These runs use's own PAW data, which differ from the ground state's."}, "notes": ["The gradients are for atoms at rest. Vzz is the tensor's principal value of largest size. A coupling is the size of eQVzz/h, for the isotope's tabulated quadrupole moment Q (Stone, IAEA, INDC(NDS)-0833, 2021).", "Spin–orbit coupling is left out, which can move the gradients at and beside Pt. In our tests it moved some heavy elements' by next to nothing, and Bi's in Bi₂Se₃ by over half.", "We haven't compared a gradient at Pt with measurement, so the known error doesn't cover it."], "caution": "Some of these results are doubtful; see the notes after them.", "values": {"sites": {"Y": {"Vzz_1e21_V_per_m2": 2.99, "asymmetry": 0.1}, "Pt": {"Vzz_1e21_V_per_m2": -1.17, "asymmetry": 0.35, "Vzz_axis": "along a"}, "Ge": {"Vzz_1e21_V_per_m2": 8.75, "asymmetry": 0.54, "isotope": "73Ge", "quadrupole_coupling_size_MHz": 41.5, "highest_NQR_line_MHz": 6.75}, "Si": {"Vzz_1e21_V_per_m2": -2.84, "asymmetry": 0.22}}}, "structure": {"cell": {"a": 4.135, "b": 17.066, "c": 4.261}, "sites": [["Y", "4c", 0, 0.1074, 0.25], ["Pt", "4c", 0, 0.3201, 0.25], ["Ge", "4c", 0, 0.4638, 0.25], ["Si", "4c", 0, 0.7479, 0.25]], "relaxed_in": "r²SCAN", "starting_structure": "a guess, made by putting other elements into another crystal's structure, and relaxing or resizing it with learned potentials"}, "ground_state": {"method": "r²SCAN", "program": "dft", "energy_above_hull_meV_per_atom": 0, "magnetic_order": "none"}, "notes_on_the_results": {"notes": ["At Pt, a coarser mesh of k-points changes the gradient by 16%.", "By Löwdin's projections in the DFT code, Pt's d orbitals hold 8.93 electrons, and dxy + dx²−y² − (dxz + dyz)/2 − dz² is +0.01, with z along the axis of Vzz. These counts move charge from anions to cations, so they compare only between sites with like neighbours, and to about 0.03 electron. A positive imbalance makes Vzz more positive, but uneven p orbitals, which aren't counted, often outweigh it.", "The gradient at Pt is what is left of large parts that cancel.", "At Y, Ge and Si, a coarser mesh of k-points may change the gradient by up to a quarter, or by 0.04 × 10²¹ V/m² where it is small."]}, "run_times": {"this_property": ["r²SCAN single point with electric field gradients (8 atoms, 2,700 k-points): 1.7 min on 4 vCPUs (Intel Xeon).", "r²SCAN single point with electric field gradients on a coarser k-mesh as a check (8 atoms, 1,200 k-points): 78 s on 4 vCPUs (Intel Xeon).", "r²SCAN single point (8 atoms, 576 k-points): 31 s on 4 vCPUs (AMD EPYC).", "Together these used 14 vCPU-minutes."]}}